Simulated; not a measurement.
{"formula": "Ba3Ge6O12N2", "space_group": "P-3", "property": "band gap under pressure", "method": {"name": "r²SCAN, from cells of slightly less and more volume with the shape and atoms relaxed, at 0 K", "program": "dft", "known_error": "In our tests of r²SCAN on nine mostly stiff crystals without moments, the gap's dE/d ln V was on average 1.0 eV from the measured one and its dE/dP 7 meV per GPa, though a soft crystal's error per GPa can be many times that."}, "notes": ["The remaining notes are on the crystal's structure and ground state.", "The gap in r²SCAN is typically 20 to 30% too narrow, by our tests."], "caution": "Some of these results are doubtful; see the notes after them.", "values": {"gap_slope_with_pressure_meV_per_GPa": 33.0, "gap_slope_with_log_volume_eV": -2.15, "least_direct_gap_slope_with_log_volume_eV": null, "hydrostatic_bulk_modulus_GPa": 64.9}, "structure": {"cell": {"a": 7.774, "c": 6.648}, "sites": [["Ba", "1a", 0, 0, 0], ["Ba", "2d", "1/3", "2/3", 0.1062], ["Ge", "6g", 0.1624, 0.4035, 0.6176], ["O", "6g", 0.0218, 0.3168, 0.3913], ["O", "6g", 0.0469, 0.3571, 0.8454], ["N", "2d", "1/3", "2/3", 0.5621]], "relaxed_in": "r²SCAN", "starting_structure": "a guess, made by putting other elements into another crystal's structure, and relaxing or resizing it with learned potentials"}, "ground_state": {"method": "r²SCAN", "program": "dft", "energy_above_hull_meV_per_atom": 0, "band_gap_eV": 3.89, "magnetic_order": "none"}, "notes_on_the_results": {"notes": ["With 2% less and more volume (steps of 0.02 in ln V), and the shape and atoms relaxed, the pressure changes by +1.36 and −1.24 GPa, which is a bulk modulus of 64.9 GPa. Each 1% of volume changes a by 0.25% and c by 0.50%.", "The r²SCAN gap changes by +42 meV when squeezed and by −44 meV when stretched, so dE/d ln V is −2.15 eV and dE/dP is 33.0 meV per GPa.", "The least direct gap changes by +24 meV when squeezed and by −48 meV when stretched. Those make no single slope. The squeezed side alone gives a dE/d ln V of −1.22 eV and the stretched side −2.40, and neither counts as a result."]}, "run_times": {"this_property": ["r²SCAN relaxation in a fixed cell, 5 runs (23 atoms, 150 k-points): from 17 s (3 steps) to 30 s (5 steps) on 16 vCPUs (AMD EPYC), summing to 1.8 min.", "r²SCAN single point with band energies, 3 runs (23 atoms, 36 k-points, bands at 26 k-points): 10 to 12 s each on 16 vCPUs (AMD EPYC), summing to 33 s.", "Together these used 38 vCPU-minutes."]}}